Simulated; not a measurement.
{"formula": "IrPdZnIn", "space_group": "F-43m", "property": "orbital make-up of the electronic states", "method": {"name": "r²SCAN, with Löwdin's projections of the states", "program": "our DFT code", "known_error": "In our tests on 61 crystals, our DFT code and VASP agreed within 0.05 eV on a centre and 1 point on a share nine times in ten, but another choice of orbitals often changes a share by 10 to 60% of itself, and typically moves a centre by 0.1 eV, or by 0.3 for an early metal's d and 0.7 for a metal's p."}, "notes": ["Our DFT code projects the states on free atoms' orbitals, made orthogonal by Löwdin's method, and our own script averages over energy, so counts and shares are approximate.", "A shell's centre is the mean energy of the middle 80% of its filled states, over all its element's atoms, and its marks are the means around their 10% and 90% points. Its count includes its share of the bonds, so a formally empty shell has one too.", "In our tests against measurement (in arXiv:1505.05245 and arXiv:2007.11150), r²SCAN put the d states of Zn and Cd 1.6 to 3.2 eV too high.", "Energies are from the Fermi level, and states are counted down to −12 eV, or −17 for Zn 3d, In 5s and In 5p. A shell may have gaps between its marks, so its centre is a mean and needn't be a level. Weight in a distant band can pull a mark far out, and the centre too.", "Densities of states are of both spins, and are converged to about 5%, except beside narrow peaks and in dips. Those at the Fermi level are averaged over about 0.1 eV, so beside a steep edge they take in its tail.", "The rest of the states lies in shells that aren't named, such as most elements' outer s, or in no orbital, as between the atoms. Most metals' empty p shells aren't projected on, so their neighbours' counts and shares take in part of that weight.", "These states are calculated without spin–orbit coupling, which would split In 5p and Ir 5d."], "values": {"filled_shells": {"Ir 5d": {"electrons_per_atom": 8.4, "centre_eV": -2.51, "lower_mark_eV": -4.9, "upper_mark_eV": -1.2}, "Pd 4d": {"electrons_per_atom": 9.4, "centre_eV": -3.46, "lower_mark_eV": -5.3, "upper_mark_eV": -1.8}, "Zn 3d": {"electrons_per_atom": 10.0, "centre_eV": -7.47, "lower_mark_eV": -7.7, "upper_mark_eV": -6.8}, "In 5s": {"electrons_per_atom": 1.2, "centre_eV": -6.99, "lower_mark_eV": -9.2, "upper_mark_eV": -2.9}, "In 5p": {"electrons_per_atom": 2.4, "centre_eV": -4.29, "lower_mark_eV": -7.6, "upper_mark_eV": -1.3}}, "states_at_the_fermi_level_per_eV_per_atom": 0.42, "mean_states_per_eV_per_atom_in_ranges_from_the_fermi_level": {"−1.5 to 0 eV": 0.38, "−0.3 to 0 eV": 0.35, "0 to 0.3 eV": 0.39, "0 to 1.5 eV": 0.35}, "shares_at_the_fermi_level_percent": {"Ir 5d": 37, "Pd 4d": 21, "In 5p": 19, "In 5s": 3, "Zn 3d": 1, "the rest": 20}, "states_at_the_fermi_level_per_eV_per_atom_of_its_element": {"Ir 5d": 0.61, "Pd 4d": 0.36, "Zn 3d": 0.009, "In 5s": 0.049, "In 5p": 0.32}}, "structure": {"cell": {"a": 6.278}, "sites": [["Ir", "4a", 0, 0, 0], ["Pd", "4b", 0.5, 0.5, 0.5], ["Zn", "4c", 0.25, 0.25, 0.25], ["In", "4d", 0.75, 0.75, 0.75]], "relaxed_in": "r²SCAN", "starting_structure": "a calculated one from the Alexandria database"}, "ground_state": {"method": "r²SCAN", "program": "our DFT code", "energy_above_hull_meV_per_atom": 63, "magnetic_order": "none"}, "notes_on_the_results": {"notes": ["Within 1.5 eV of the Fermi level the density of states, per eV and atom and averaged over about 0.1 eV, is highest (0.84) at the lower end of that range. Within 1.5 eV of the Fermi level it is lowest (0.18) at −0.50 eV."]}, "run_times": {"this_property": ["Our DFT code, r²SCAN single point with density of states (4 atoms, 10×10×10 k-mesh, 18×18×18 k-mesh for the density of states): 12 s on 4 vCPUs (AMD EPYC)."]}}